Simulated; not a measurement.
{"film": "amorphous Si₂N₂O", "guest": "Ti", "method": "Plane-wave PAW DFT in our DFT code, at Γ, in fixed periodic cells with one added atom of the guest. Many starts were proposed by a learned potential, and r²SCAN found every structure here, with a cutoff of 330 eV, coarse grids and a held total spin. Energies are single points at those structures, with a free spin and the program's search for lower electronic states, in r²SCAN, r²SCAN+rVV10 and PBEsol at 570 eV, and in HSE06 and DD-PBE0 at 510 eV. (The cutoffs are smooth, and the program's warnings quote their upper ends, 10% higher.) Another method may prefer another site, spin or path than r²SCAN's. DD-PBE0 is PBE0 with 1/ε∞ of exact exchange, here 0.3. A full shell with a wide gap was tested for a magnetic state only in r²SCAN. There is no spin–orbit coupling, and no thermal or zero-point term. A cell's highest filled and lowest empty Kohn–Sham levels are given where they lie at the guest, shifted for its images, which can put them outside the gap.", "cells": "The film is modelled by 6 periodic cells, with no surface, which were chosen from 32 for a low energy, a wide gap and few dangling bonds. First the learned potential PET-MAD-S 1.6 quenched 1 from the melt at a median rate of about 60 K/ps, with springs to keep hot anions from pairing; learned NEP potentials quenched 5 from the melt at a median rate of about 4 K/ps and a chosen density, with springs against gas molecules, and the learned PET-MAD-S 1.6 annealed those. r²SCAN, in an earlier build of our DFT code, then aged each by keeping whichever of over 100 local disturbances lowered it, and r²SCAN+rVV10 relaxed it to zero stress. This record uses 3 of them.", "check_against_measurements": "We found no measured energy of solution or charge level to check these against. Ten ions' bonds in silica, two silicate glasses and As₂Se₃ were a mean of 3.7% from those in X-ray absorption, and mostly too long, which missed our mark of 3%. The measured ions have compensating charges nearby, which these lack, and six are in a glass of another composition.", "known_errors": "Cells scatter by a median 0.14 eV, and in 10 trials another seed's first search moved the stablest energy by a mean of 0.15 eV (each about 6% of a typical one), and at worst by 0.65 eV. In cells four times as large, 9 energies at charge +1 moved by a mean of 0.02 eV (about 1%), 16 at +2 by 0.10 eV (2%), and 10 at higher charges by 0.25 eV (5%), and at worst by 0.53 eV. About a tenth of charged sites have a potential that is centred away from the guest, and can be further off. VASP's r²SCAN, at the same structures, differed from 21 energies of solution by a mean of 0.04 eV (1.5%). A search twice as hard found a site over 0.1 eV lower for 16 of 81 charges, and ended that much higher for 3. Real films have rarer and deeper sites, and other defects, than a few small cells do, and their density may differ.", "film_alone": {"atoms_in_a_cell": {"N": 44, "O": 22, "Si": 44}, "density_g_per_cm3": 2.84, "r²SCAN_permittivity_at_Γ_as_a_median_of_three_cells": {"static": 6.3, "optical": 3.3}, "gap_at_Γ_eV": {"r²SCAN": 3.74, "r²SCAN+rVV10": 3.68, "PBEsol": 3.19, "HSE06": 4.68, "DD-PBE0": 5.89}, "flaws_summed_over_these_cells": {"O with 3 bonds": 1, "Si with 5 bonds": 1, "N with 4 bonds": 1, "N with 2 bonds": 1}}, "definitions": "An energy of solution is that of moving one atom from its own crystal (hcp Ti, relaxed in each semilocal method on a dense mesh), or from the vacuum, to the lowest site found in a cell. Any electrons go to or from the middle of that method's gap. A real contact sets another Fermi level, and each eV higher adds the charge × 1 eV, so a negative energy needn't mean that the metal dissolves. A charge is the whole cell's, and needn't be the guest's oxidation state. Its images are corrected by Kumagai and Oba's scheme. Charges from 0 to +3 were tried. A learned potential relaxed over 100 starts in a cell, in its voids and its bonds, and at each charge r²SCAN relaxed the lowest few and some others. In cell 1 r²SCAN also started from low sites found there for Sr. The guest replaces no atom, so a slow reaction with the film could end lower. A charge has values only if r²SCAN leaves no loose electron, hole or spin in the film in at least half of the cells, though the film's own bonds may take up or give a pair of electrons. A level under 0 or over the gap lies in a band. Two of the film's atoms count as bonded up to 0.33 Å over their covalent radii's sum, unless both are Si, Ge, B or P and they share two or more N, O or C neighbours. A bond is listed as broken or made only if their distance also changes by over 0.5 Å, and a metal's contacts with metals, Si or Ge aren't listed.", "stablest_charge_at_mid-gap": {"r²SCAN": "+1", "r²SCAN+rVV10": "+1", "PBEsol": "+1", "HSE06": "+1", "DD-PBE0": "+1"}, "its_mean_energy_of_solution_eV": {"from_its_crystal": {"r²SCAN": -0.85, "r²SCAN+rVV10": -1.01, "PBEsol": -0.45}, "from_the_free_atom": {"r²SCAN": -5.49, "r²SCAN+rVV10": -5.88, "PBEsol": -6.27, "HSE06": -5.34, "DD-PBE0": -5.32}}, "references'_moments_μB": {"the_free_atom": {"r²SCAN": 4.0, "r²SCAN+rVV10": 4.0, "PBEsol": 4.0, "HSE06": 2.0, "DD-PBE0": 2.0}}, "mean_charge_levels_over_the_valence_edge_eV": {"r²SCAN": {"+3/+2": -0.58, "+2/+1": 0.73, "+1/0": 2.32}, "r²SCAN+rVV10": {"+3/+2": -0.57, "+2/+1": 0.72, "+1/0": 2.31}, "PBEsol": {"+3/+2": -0.72, "+2/+1": 0.71, "+1/0": 2.11}, "HSE06": {"+3/+2": 0.23, "+2/+1": 1.26, "+1/0": 3.01}, "DD-PBE0": {"+3/+2": 0.92, "+2/+1": 1.85, "+1/0": 3.67}}, "methods_agree_on": {"the_stablest_charge": true, "the_sign_from_its_crystal": true, "the_sign_from_the_free_atom": true}, "by_charge": {"0": {"mean_from_its_crystal_eV": {"r²SCAN": -0.39, "r²SCAN+rVV10": -0.54, "PBEsol": 0.07}, "mean_from_the_free_atom_eV": {"r²SCAN": -5.04, "r²SCAN+rVV10": -5.41, "PBEsol": -5.75, "HSE06": -4.67, "DD-PBE0": -4.59}, "r²SCAN_lowest_sites": {"cell 1": {"from_its_crystal_eV": 0.62, "film's_bonds_changed": {"broken": {"Si–N": 1, "Si–O": 3}, "made": {"Si–O": 2}}, "neighbours_Å": "O 1.89, O 2.11, O 2.15, N 2.35, N 2.49", "guest's_Bader_charge_e": 1.56, "cell's_moment_μB": 2.0, "guest's_Hirshfeld_moment_μB": 1.65, "highest_filled_level": {"over_the_film's_valence_edge_eV": 3.04, "share_on_the_guest": 0.77}, "atoms_within_3.6_Å_of_the_guest_xyz": "O 1.80 0.54 0.10; O -0.57 1.95 0.58; O -0.13 -1.75 1.25; N -2.33 0.24 0.22; N -1.32 -1.75 -1.18; O 1.36 -1.44 -2.11; Si -1.39 -2.53 0.46; Si -2.61 -0.54 -1.33; Si -2.24 1.96 0.27; N -1.93 0.35 -2.59; Si -0.09 -2.05 -2.56; Si 0.01 2.91 1.81; Si 3.15 1.38 0.12; O 0.62 3.04 -1.67; Si 0.67 -2.32 2.61"}, "cell 2": {"from_its_crystal_eV": -0.73, "film's_bonds_changed": {"broken": {"Si–N": 1, "Si–O": 3}, "made": {"Si–N": 1, "Si–Si": 1}}, "neighbours_Å": "O 1.91, O 1.99, N 2.14, N 2.77", "cell's_moment_μB": 2.0, "guest's_Hirshfeld_moment_μB": 1.67, "highest_filled_level": {"over_the_film's_valence_edge_eV": 2.67, "share_on_the_guest": 0.78}, "atoms_within_3.6_Å_of_the_guest_xyz": "O -0.02 -0.84 1.71; O 0.07 0.41 -1.95; N 2.04 -0.60 -0.20; N -2.57 0.70 -0.78; Si 0.67 -0.65 -2.96; Si 2.84 0.22 -1.37; O 0.97 -2.11 -2.31; N -1.03 3.15 -0.01; Si -0.29 -2.22 2.48; Si -3.36 -0.20 0.53; N -2.72 -0.75 2.02; Si 3.16 -1.07 0.98; N 2.52 1.93 -1.47; Si -2.52 2.39 -0.45"}, "cell 3": {"from_its_crystal_eV": -1.07, "film's_bonds_changed": {"broken": {"Si–N": 4, "Si–O": 1}, "made": {"Si–N": 2, "Si–O": 1, "Si–Si": 1}}, "neighbours_Å": "N 1.90, N 1.93, N 1.95, Si 2.45", "cell's_moment_μB": 0, "highest_filled_level": {"over_the_film's_valence_edge_eV": 0.06, "share_on_the_guest": 0.39}, "lowest_empty_level": {"over_the_film's_valence_edge_eV": 2.23, "share_on_the_guest": 0.76}, "atoms_within_3.6_Å_of_the_guest_xyz": "N 0.75 1.53 0.84; N -1.52 0.68 -0.97; N 0.97 -1.68 -0.20; Si 0.39 -0.16 -2.42; Si -2.65 1.25 0.09; N 2.95 0.22 -0.05; Si -1.06 1.52 -2.37; Si 2.60 -1.49 0.34; Si 2.42 1.38 1.19; Si 0.51 -2.71 -1.47; N -0.42 -1.74 -2.57; Si -0.20 2.83 1.38; N -2.97 -0.04 1.20; N -1.87 2.59 0.97; O -0.12 2.83 -2.02; N -0.99 0.37 3.33; N 2.03 0.10 -2.87"}}}, "+1": {"mean_from_its_crystal_eV": {"r²SCAN": -0.85, "r²SCAN+rVV10": -1.01, "PBEsol": -0.45}, "mean_from_the_free_atom_eV": {"r²SCAN": -5.49, "r²SCAN+rVV10": -5.88, "PBEsol": -6.27, "HSE06": -5.34, "DD-PBE0": -5.32}, "r²SCAN_lowest_sites": {"cell 1": {"from_its_crystal_eV": 0.33, "charge_correction_in_that_eV": 0.35, "film's_bonds_changed": {"broken": {"Si–N": 1, "Si–O": 3}, "made": {"Si–O": 2}}, "neighbours_Å": "O 1.79, O 2.09, O 2.12, N 2.31, N 2.42, O 2.76", "guest's_Bader_charge_e": 1.97, "cell's_moment_μB": 1.0, "guest's_Hirshfeld_moment_μB": 0.94, "lowest_empty_level": {"over_the_film's_valence_edge_eV": 1.85, "share_on_the_guest": 0.76}, "atoms_within_3.6_Å_of_the_guest_xyz": "O 1.70 0.53 0.16; O -0.57 1.88 0.70; O -0.11 -1.67 1.30; N -2.28 0.24 0.29; N -1.30 -1.73 -1.07; O 1.33 -1.43 -1.96; Si -1.39 -2.54 0.56; Si -2.63 -0.55 -1.26; Si -2.25 1.97 0.38; N -1.88 0.36 -2.47; Si -0.09 -2.07 -2.49; Si 3.12 1.37 0.21; O 0.59 3.02 -1.57; Si 0.00 2.91 1.92; Si 0.68 -2.29 2.69"}, "cell 2": {"from_its_crystal_eV": -1.51, "charge_correction_in_that_eV": 0.31, "film's_bonds_changed": {"broken": {"Si–N": 1, "Si–O": 2}, "made": {"Si–Si": 1}}, "neighbours_Å": "O 1.85, O 1.92, N 1.94", "cell's_moment_μB": 1.0, "guest's_Hirshfeld_moment_μB": 0.93, "highest_filled_level": {"over_the_film's_valence_edge_eV": 0.8, "share_on_the_guest": 0.83}, "lowest_empty_level": {"over_the_film's_valence_edge_eV": 2.41, "share_on_the_guest": 0.78}, "atoms_within_3.6_Å_of_the_guest_xyz": "O -0.26 -0.94 1.57; O -0.10 0.23 -1.90; N 1.87 -0.45 -0.24; N -2.81 0.61 -0.78; Si 2.58 0.26 -1.61; Si 0.46 -0.84 -2.96; O 0.55 -2.30 -2.21; N -1.23 3.00 0.01; Si 2.94 -1.10 0.93; Si -0.53 -2.31 2.44; N 2.34 2.04 -1.51; O 2.60 -0.31 2.31"}, "cell 3": {"from_its_crystal_eV": -1.36, "charge_correction_in_that_eV": 0.25, "film's_bonds_changed": {"broken": {"Si–N": 6, "Si–O": 2}, "made": {"Si–N": 5, "Si–O": 1, "Si–Si": 1}}, "neighbours_Å": "O 1.83, N 1.89, O 2.05, N 2.19, N 2.48", "cell's_moment_μB": 1.0, "guest's_Hirshfeld_moment_μB": 0.83, "highest_filled_level": {"over_the_film's_valence_edge_eV": 0.61, "share_on_the_guest": 0.74}, "lowest_empty_level": {"over_the_film's_valence_edge_eV": 1.7, "share_on_the_guest": 0.72}, "atoms_within_3.6_Å_of_the_guest_xyz": "O 1.64 -0.44 -0.67; N 0.16 -0.66 1.77; O -0.14 2.04 -0.17; N -1.73 -1.18 -0.64; N -1.95 0.74 1.34; Si -2.83 0.06 0.02; Si -1.30 2.32 1.00; Si -1.13 -0.08 2.71; Si 0.71 -2.25 1.90; Si 2.80 -1.31 0.01; Si -1.92 -0.96 -2.42; N -1.14 0.47 -3.05; Si -1.64 -2.88 -0.10; N -0.39 -3.27 1.03; N -3.02 1.13 -1.35; N 2.30 -2.30 1.33; N -0.24 2.82 2.21"}}}, "+2": {"mean_from_its_crystal_eV": {"r²SCAN": 0.3, "r²SCAN+rVV10": 0.11, "PBEsol": 0.44}, "mean_from_the_free_atom_eV": {"r²SCAN": -4.35, "r²SCAN+rVV10": -4.77, "PBEsol": -5.38, "HSE06": -4.26, "DD-PBE0": -4.23}, "r²SCAN_lowest_sites": {"cell 1": {"from_its_crystal_eV": 1.28, "charge_correction_in_that_eV": 1.05, "film's_bonds_changed": {"broken": {"Si–O": 1}, "made": {"Si–O": 1}}, "neighbours_Å": "O 1.98, O 2.27, O 2.27, O 2.31, N 2.69, N 2.79", "guest's_Bader_charge_e": 1.61, "cell's_moment_μB": 2.0, "guest's_Hirshfeld_moment_μB": 1.73, "highest_filled_level": {"over_the_film's_valence_edge_eV": 1.12, "share_on_the_guest": 0.81}, "lowest_empty_level": {"over_the_film's_valence_edge_eV": 2.7, "share_on_the_guest": 0.82}, "atoms_within_3.6_Å_of_the_guest_xyz": "O -0.79 0.56 1.73; O 1.20 0.28 -1.91; O -0.85 2.08 -0.38; O -0.20 -2.23 -0.56; N 2.66 -0.14 0.42; N 1.38 2.17 1.10; Si 2.72 0.53 -1.19; Si -0.12 2.96 0.85; Si 2.50 1.00 1.73; Si -1.10 1.60 2.88; Si 1.09 -3.31 -0.37; Si -1.69 -2.93 -0.97"}, "cell 2": {"from_its_crystal_eV": -0.41, "charge_correction_in_that_eV": 1.12, "film's_bonds_changed": {"broken": {"Si–N": 1, "Si–O": 2}, "made": {"Si–Si": 1}}, "neighbours_Å": "O 1.80, N 1.84, O 1.88, O 2.14, N 2.52", "cell's_moment_μB": 0, "lowest_empty_level": {"over_the_film's_valence_edge_eV": 0.91, "share_on_the_guest": 0.73}, "atoms_within_3.6_Å_of_the_guest_xyz": "O -0.42 0.07 1.75; N 1.76 0.54 0.03; O -0.35 1.17 -1.43; O 0.35 -1.10 -1.80; N 0.48 -2.45 0.35; Si 0.27 0.35 -2.70; Si 1.23 -2.38 -1.23; Si 2.43 1.41 -1.30; Si -0.74 -1.20 2.78; Si 2.85 0.04 1.30; N -1.80 -2.19 1.73; Si -1.10 -3.29 0.58; N 1.95 0.70 -2.85; Si 1.58 -2.64 1.77; N -3.03 1.80 -0.52"}, "cell 3": {"from_its_crystal_eV": 0.02, "charge_correction_in_that_eV": 1.03, "film's_bonds_changed": {"broken": {"Si–N": 6, "Si–O": 2}, "made": {"Si–N": 5, "Si–O": 1, "Si–Si": 1}}, "neighbours_Å": "O 1.75, N 1.82, O 1.98, N 2.12, N 2.44", "guest's_Bader_charge_e": 2.15, "cell's_moment_μB": 0, "lowest_empty_level": {"over_the_film's_valence_edge_eV": -0.04, "share_on_the_guest": 0.73}, "atoms_within_3.6_Å_of_the_guest_xyz": "O 1.52 -0.59 -0.64; N 0.19 -0.64 1.69; O -0.13 1.96 -0.19; N -1.66 -1.16 -0.64; N -1.92 0.74 1.31; Si -2.84 0.06 0.01; Si -1.31 2.34 0.99; Si -1.12 -0.07 2.68; Si 0.74 -2.27 1.89; Si 2.82 -1.38 -0.01; Si -1.89 -0.97 -2.45; N -1.11 0.46 -3.07; Si -1.62 -2.89 -0.11; N -0.36 -3.28 1.01; N -3.00 1.12 -1.36; N 2.32 -2.31 1.33; N -0.22 2.81 2.18"}}}, "+3": {"mean_from_its_crystal_eV": {"r²SCAN": 2.74, "r²SCAN+rVV10": 2.52, "PBEsol": 2.75}, "mean_from_the_free_atom_eV": {"r²SCAN": -1.9, "r²SCAN+rVV10": -2.36, "PBEsol": -3.07, "HSE06": -2.15, "DD-PBE0": -2.21}, "r²SCAN_lowest_sites": {"cell 1": {"from_its_crystal_eV": 2.84, "charge_correction_in_that_eV": 2.49, "film's_bonds_changed": {"broken": {"Si–O": 1}, "made": {"Si–O": 1}}, "neighbours_Å": "O 1.82, O 2.12, N 2.24, O 2.27, N 2.37", "guest's_Bader_charge_e": 2.0, "cell's_moment_μB": 1.0, "guest's_Hirshfeld_moment_μB": 0.95, "highest_filled_level": {"over_the_film's_valence_edge_eV": -1.19, "share_on_the_guest": 0.85}, "lowest_empty_level": {"over_the_film's_valence_edge_eV": 0.37, "share_on_the_guest": 0.79}, "atoms_within_3.6_Å_of_the_guest_xyz": "O 0.60 1.58 0.66; O -0.13 -1.51 1.47; N -1.39 -1.54 -0.84; O 1.17 -1.12 -1.59; N -2.25 0.50 0.56; Si -2.67 -0.30 -1.01; Si -1.44 -2.40 0.81; Si -0.19 -1.85 -2.29; N -1.86 0.58 -2.21; Si 0.39 2.81 1.73; Si -2.48 2.20 0.73; O -1.21 2.48 2.11"}, "cell 2": {"from_its_crystal_eV": 1.93, "charge_correction_in_that_eV": 2.49, "film's_bonds_changed": {"broken": {"Si–O": 1}}, "neighbours_Å": "O 1.79, N 2.14, N 2.15, O 2.18, O 2.40", "guest's_Bader_charge_e": 1.98, "cell's_moment_μB": 1.0, "guest's_Hirshfeld_moment_μB": 0.92, "highest_filled_level": {"over_the_film's_valence_edge_eV": -1.44, "share_on_the_guest": 0.83}, "lowest_empty_level": {"over_the_film's_valence_edge_eV": 0.18, "share_on_the_guest": 0.78}, "atoms_within_3.6_Å_of_the_guest_xyz": "O -0.19 -1.52 -0.92; N 2.04 0.12 -0.63; N -1.62 1.08 0.93; O -0.58 1.48 -1.49; O 1.37 0.96 1.71; Si -1.82 2.19 -0.52; Si 2.69 1.09 0.73; Si 2.53 -1.66 -0.77; Si -3.23 0.37 0.46; Si 2.47 0.83 -2.15; Si 0.22 -2.75 -1.98; Si -1.46 1.72 2.60; N 2.55 -2.34 0.79; Si -0.22 1.51 -3.22"}, "cell 3": {"from_its_crystal_eV": 3.46, "charge_correction_in_that_eV": 2.61, "film's_bonds_changed": "none", "neighbours_Å": "N 1.97, O 2.02, O 2.12, N 2.17, N 2.22, N 2.79", "guest's_Bader_charge_e": 1.87, "cell's_moment_μB": 1.0, "guest's_Hirshfeld_moment_μB": 0.85, "highest_filled_level": {"over_the_film's_valence_edge_eV": -1.72, "share_on_the_guest": 0.77}, "lowest_empty_level": {"over_the_film's_valence_edge_eV": -0.32, "share_on_the_guest": 0.76}, "atoms_within_3.6_Å_of_the_guest_xyz": "N -0.38 1.93 0.05; O -1.16 -1.00 1.31; O 0.77 0.34 1.95; N 0.26 0.60 -2.07; N 2.20 -0.25 -0.14; Si 1.89 -0.14 -1.81; Si -0.73 0.05 2.60; N 0.71 -2.70 -0.06; Si -0.40 2.24 -1.62; Si 2.36 -0.01 1.64; N -0.84 -1.94 -2.21; Si 2.33 -2.09 0.17; O -1.61 1.36 2.32; Si -1.47 2.59 1.22; O 1.75 -1.77 -2.14; Si -0.39 -0.58 -3.23; Si 0.55 -2.87 -1.79; Si -2.06 -2.43 1.37; N 2.62 -1.65 1.81"}}}}, "doubts": ["Some of these results are doubtful; see the notes after them."], "notes_on_the_results": {"doubts": ["At charge 0 in cell 2, the guest binds to or undoes a flaw of the cell's own (O with 3 bonds, Si with 5 bonds), which may hold some of the charge, and may be rarer in a real film.", "At charge 0 in cell 2, the film ends 0.26 eV lower in r²SCAN once the guest is taken out again, and that gain isn't counted.", "At charge 0 in cell 3, the guest binds to or undoes a flaw of the cell's own (N with 2 bonds), which may hold some of the charge, and may be rarer in a real film.", "At charge 0, the cells' sites rank quite differently in PBEsol than in r²SCAN, so the mean there is probably too high, and its levels unsure.", "At charge +1 in cell 2, the guest binds to or undoes a flaw of the cell's own (Si with 5 bonds), which may hold some of the charge, and may be rarer in a real film.", "At charge +1 in cell 2, a site that was lower only by the film's own settling was passed over.", "At charge +1 in cell 3, the guest binds to or undoes a flaw of the cell's own (N with 2 bonds, N with 4 bonds), which may hold some of the charge, and may be rarer in a real film.", "At charge +2 in cell 2, the guest binds to or undoes a flaw of the cell's own (Si with 5 bonds), which may hold some of the charge, and may be rarer in a real film.", "At charge +2 in cell 3, the guest binds to or undoes a flaw of the cell's own (N with 2 bonds, N with 4 bonds), which may hold some of the charge, and may be rarer in a real film.", "At charge +2, the cells' sites rank quite differently in PBEsol and DD-PBE0 than in r²SCAN, so the mean there is probably too high, and its levels unsure.", "At charge +3 in cell 2, the guest binds to or undoes a flaw of the cell's own (Si with 5 bonds), which may hold some of the charge, and may be rarer in a real film.", "At charge +3 in cell 3, the guest binds to or undoes a flaw of the cell's own (N with 2 bonds), which may hold some of the charge, and may be rarer in a real film."]}, "run_times": ["the guest's starting places, by geometry alone, 3 runs: 18 to 38 s each on 4 vCPUs (Intel Xeon).", "relaxations with a learned potential, and not DFT, 24 runs (111 atoms): 6 to 24 s each on one shared H100.", "relaxations at each charge, in r²SCAN at the searches' cutoff, in our DFT code, 3 runs (111 atoms): 148 to 167 s each on one H100.", "relaxations at each charge, in r²SCAN at the searches' cutoff, in our DFT code, 7 runs (111 atoms): 327 to 1,214 s each on 4 vCPUs (AMD EPYC 9755).", "single points in r²SCAN, then r²SCAN+rVV10, then PBEsol, with the search for lower states, in our DFT code, 15 runs (110 to 111 atoms): 54 to 307 s each on 8 vCPUs (AMD EPYC, AMD EPYC 9755).", "single points in HSE06, then DD-PBE0, with the search for lower states, in our DFT code, 3 runs (110 atoms): 12 to 15 s each on one H200.", "relaxations of the film with the guest taken out, in r²SCAN at the searches' cutoff, in our DFT code, 5 runs (110 atoms): 81 to 579 s each on 4 vCPUs (AMD EPYC 9755).", "single points in r²SCAN, with the search for lower states, in our DFT code, 4 runs (110 atoms): 56 to 527 s each on 8 vCPUs (AMD EPYC 9755).", "single points in HSE06, then DD-PBE0, with the search for lower states, in our DFT code, 12 runs (111 atoms): 26 to 40 s each on one H100.", "the free atom in r²SCAN, in our DFT code (1 atoms): 245 s on 8 vCPUs (AMD EPYC).", "the free atom in r²SCAN+rVV10, in our DFT code (1 atoms): 95 s on 8 vCPUs (AMD EPYC).", "the free atom in PBEsol, in our DFT code (1 atoms): 60 s on 8 vCPUs (AMD EPYC).", "the free atom in HSE06, in our DFT code (1 atoms): 80 s on 8 vCPUs (AMD EPYC).", "the free atom in DD-PBE0, in our DFT code (1 atoms): 155 s on 8 vCPUs (Intel Xeon).", "the guest's own crystal, relaxed in r²SCAN, in our DFT code (2 atoms): 14 s on 8 vCPUs (AMD EPYC).", "the guest's own crystal, relaxed in r²SCAN+rVV10, in our DFT code (2 atoms): 18 s on 8 vCPUs (AMD EPYC).", "the guest's own crystal, relaxed in PBEsol, in our DFT code (2 atoms): 10 s on 8 vCPUs (AMD EPYC)."]}